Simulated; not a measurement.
{"formula": "CsSCN", "space_group": "Pnma", "property": "point defect", "of": {"defect": "interstitial H"}, "method": {"name": "DD-RSH-CAM supercell at one k-point, with the atoms held where r²SCAN+rVV10 left them after a search in PBEsol, and corrected for its size", "program": "VASP 6.6.1, with our DFT code for the band gap and the permittivities, and pydefect 0.10.1 for the correction"}, "notes": ["Charges from +1 to −1 were calculated, in a supercell of 48 atoms whose images lie 10.0 Å apart. There, at one mean-value k-point, away from Γ, VASP relaxed eleven defect structures with PBEsol, and then, with r²SCAN+rVV10, the best at each charge that the defect held. A relaxation stops, often at its first step in the second functional, once it is predicted to gain under 4 meV more in the first or 8 meV in the second, and that gain is counted. One that runs out of steps may have up to 50 meV left. The size correction (after Kumagai and Oba) uses a static permittivity of 4.4 to 5.7 by axis.", "Only its likeliest places were calculated, so a lower one may have been missed. Only the nearest neighbours are listed, so longer bonds may be left out.", "The remaining notes are on the crystal's structure and ground state.", "The gap in r²SCAN+rVV10 is typically 20 to 30% too narrow, by our tests."], "caution": "Some of these results are doubtful; see the notes after them.", "values": {"host_band_gap_eV": 7.31, "stable_charges": [1, 0, -1], "transition_levels": [{"charges": "+1/0", "above_valence_band_eV": 3.79, "below_conduction_band_eV": 3.52}, {"charges": "0/-1", "above_valence_band_eV": 4.08, "below_conduction_band_eV": 3.23}]}, "structure": {"cell": {"a": 7.885, "b": 6.186, "c": 8.346}, "sites": [["Cs", "4c", 0.1768, 0.25, 0.1094], ["C", "4c", 0.1697, 0.25, 0.5605], ["N", "4c", 0.2845, 0.25, 0.4698], ["S", "4c", 0.0153, 0.25, 0.6906]], "relaxed_in": "r²SCAN+rVV10", "starting_structure": "a calculated one from the Materials Project"}, "ground_state": {"method": "r²SCAN+rVV10", "program": "our DFT code", "energy_above_hull_meV_per_atom": 9, "magnetic_order": "none"}, "notes_on_the_results": {"notes": ["VASP then ran DD-RSH-CAM on three of the defect's structures and on the perfect cell, with the atoms held. Those are the states that were stable in r²SCAN or might become so, and the hybrid hasn't tested any other charge. The valence-band top is the perfect cell's highest level, moved by r²SCAN's step from its k-point to the true top, and the gap of 7.3 eV is DD-RSH-CAM's by our DFT code. DD-RSH-CAM's share of exact exchange falls from 100% at short range to 36% at long range, which is the inverse of the crystal's electronic permittivity, and is half way between at 0.4 Å.", "As the Fermi level rises through the gap, the defect's charge goes from +1 to 0, then −1. (+1/0) lies 3.79 eV above the valence-band top and 3.52 eV below the conduction-band bottom. (0/−1) lies 4.08 eV above the valence-band top and 3.23 eV below the conduction-band bottom.", "Counting from the valence-band top, the study from r²SCAN+rVV10's energies, in HSE06's gap of 5.4 eV, has (+1/0) at 2.70 eV; (0/−1) at 2.82 eV. That puts (+1/0) 2.75 eV and (0/−1) 2.63 eV below HSE06's conduction-band bottom.", "At a charge of +1, it has 1 N at 1.06 Å. At a charge of 0, with one unpaired electron and 65% of the atoms' spin on one C, it has 1 N at 1.03 Å. At a charge of −1, it has 1 C at 1.13 Å.", "At a charge of −1, DD-RSH-CAM leaves a force of 1.5 eV/Å, net of any in the perfect cell, on an atom, so that state might gain up to some tenths of an eV by relaxing."], "on_the_method": {"known_error": "This sort of defect wasn't checked systematically, but donors' levels deeper than 0.1 eV were 0.4 eV from measured ones on average, and anion vacancies' 0.2 eV."}}, "run_times": {"this_property": ["Our DFT code, r²SCAN DFPT permittivity and Born charges with their ground state (16 atoms, 24 k-points, further k-points of its own for the field's response): 12 s on 16 vCPUs (AMD EPYC).", "Our DFT code, RPA@r²SCAN dielectric matrix at one q-point with its ground state (16 atoms, 2 k-points, 1,698 empty bands, 150 eV screening cutoff): 61 s on 16 vCPUs (AMD EPYC).", "Our DFT code, DD-RSH-CAM single point (16 atoms, 3×3×3 k-mesh): 59 s on 16 vCPUs (AMD EPYC).", "Our DFT code, DD-RSH-CAM's screened stand-in single point with band energies (16 atoms, 3×3×3 k-mesh, bands at 2 k-points): 1.9 min on 16 vCPUs (AMD EPYC).", "Our DFT code, r²SCAN single point, 2 runs (16 atoms): 10 s (24 k-points) and 18 s (96 k-points) on 4 vCPUs (AMD EPYC).", "Our DFT code, r²SCAN single point with band energies (16 atoms, 24 k-points, bands at 36 k-points): 7 s on 16 vCPUs (AMD EPYC).", "Our DFT code, r²SCAN single point with band energies, 2 runs (16 atoms, 24 k-points): 9 s (bands at 7 k-points) and 11 s (bands at 12 k-points) on 4 vCPUs (AMD EPYC).", "Our DFT code, HSE06 single point with band energies (16 atoms, 3×3×3 k-mesh, bands at 2 k-points): 81 s on 16 vCPUs (AMD EPYC).", "Our DFT code, r²SCAN single point with band energies (16 atoms, 54 k-points, bands at 4 k-points): 15 s on 4 vCPUs (AMD EPYC).", "Our DFT code, r²SCAN DFPT Γ-point phonons, permittivity and Born charges with their ground state (16 atoms, 24 k-points, further k-points of its own for the field's response): 32 s on 16 vCPUs (AMD EPYC).", "pydefect, finite-size charge corrections, 13 runs: 2 to 3 s each on 4 vCPUs, summing to 29 s.", "Its runs, timed or not, include those on the perfect crystal, and the semilocal search for the defect's structures."]}}